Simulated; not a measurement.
{"series": "on α-cristobalite SiO₂(101) with 4.9 single silanols per nm²: SnL₄ binds at O–H and loses L as HL", "what_changes": "the ligand L", "about": "These values are gathered from the members' own records, and the series may have further members that aren't given here. A pair of members is compared in the methods that have both. The methods disagree on it if two put it in opposite orders, each by more than any stated margin, and it's otherwise too close to tell if one is within that margin. Signs are counted likewise. A percentage is null where the mean size is within the margin. Agreement between methods doesn't show that they're right.", "quantities": [{"quantity": "the barrier from the lowest earlier minimum on the surface to the saddle, in eV", "methods_and_checks": ["Plane-wave PAW DFT on slabs in VASP 6.6.1, with no zero-point terms. A learned potential proposed the structures, r²SCAN+rVV10 converged them, and any other method is a single point on those. This sort of step missed our check against measurements. Against 4 measured apparent activation energies, of silanes with silica's OH and of water with Al–CH₃, with zero-point terms added, r²SCAN+rVV10 was off by 0.27 eV on average (31% of their mean size), and too low in 2. On the same structures the error was 0.26 eV (30%) in HSE06-D3(BJ), 0.28 eV (33%) in rev-vdW-DF2, 0.48 eV (56%) in RPBE. Of 5 differences over 0.3 eV between those cases, r²SCAN+rVV10 had the right sign in 3, and was off by 0.45 eV (55%) on average. One reference was measured in supercritical CO₂, and one is our slope through two measured rates. No barrier of a metal precursor, or on a nitride, was checked. As a rough test of energies, one molecule's ligand exchanges in r²SCAN+rVV10 released this share of a whole cycle's measured heat, which includes the film's condensation: 72% for Al₂O₃. These checks, and any counts of repeated searches, are from calculations in our DFT code, another code. On our DFT code's structures for 81 cases, VASP's barriers and energies differed from that code's by a mean 0.016 eV in r²SCAN+rVV10 (1.4% of their mean size), by 0.009 eV or less in HSE06-D3(BJ) and RPBE (under 1%), and by 0.031 eV in rev-vdW-DF2 (3%). In the 38 quickest of 64 cases that were repeated whole, r²SCAN+rVV10's values differed by a median 0.013 eV (1%). But three of those searches ended with another path or site, and had values up to fourfold, or 1.5 eV, apart. RPBE has no dispersion term, so can put a state that dispersion binds, as it does a large adsorbed molecule, far too high. The methods' agreement is therefore also counted without it. A value “on a cluster” is a hybrid's on the slab, corrected to the named method on a cluster that is cut from it, and so isn't independent of that hybrid's."], "members": [{"member": "Br", "r²SCAN+rVV10": 0.77, "HSE06-D3(BJ)": 0.86, "rev-vdW-DF2": 0.77, "RPBE": 1.14, "ωB97M-V on a cluster": 0.97}, {"member": "Cl", "r²SCAN+rVV10": 0.85, "CCSD(T) on a cluster": 0.92, "HSE06-D3(BJ)": 0.85, "rev-vdW-DF2": 0.84, "RPBE": 1.07, "ωB97M-V on a cluster": 0.89}, {"member": "Et", "r²SCAN+rVV10": 0.98, "HSE06-D3(BJ)": 1.13, "rev-vdW-DF2": 0.9, "RPBE": 1.04, "ωB97M-V on a cluster": 1.21}, {"member": "I", "r²SCAN+rVV10": 1.14, "HSE06-D3(BJ)": 1.26, "rev-vdW-DF2": 1.11, "RPBE": 1.4, "ωB97M-V on a cluster": 1.37}, {"member": "Me", "r²SCAN+rVV10": 1.12, "CCSD(T) on a cluster": 1.39, "HSE06-D3(BJ)": 1.23, "rev-vdW-DF2": 1.05, "RPBE": 1.34, "ωB97M-V on a cluster": 1.32}, {"member": "OMe (monomer)", "r²SCAN+rVV10": 0.4, "HSE06-D3(BJ)": 0.42, "rev-vdW-DF2": 0.36, "RPBE": 0.28, "ωB97M-V on a cluster": 0.5}], "agreement": {"margin": 0.03, "all methods but RPBE and ωB97M-V on a cluster and CCSD(T) on a cluster": {"on_each_member's_sign": {"agree": 6, "disagree": 0}, "on_each_pair's_order": {"agree": 13, "disagree": 0, "too_close_to_tell": 2}}, "all methods": {"on_each_member's_sign": {"agree": 6, "disagree": 0}, "on_each_pair's_order": {"agree": 11, "disagree": 2, "too_close_to_tell": 2}}, "HSE06-D3(BJ) against r²SCAN+rVV10": {"on_each_member's_sign": {"agree": 6, "disagree": 0}, "on_each_pair's_order": {"agree": 13, "disagree": 0, "too_close_to_tell": 2}, "mean_difference": 0.0817, "mean_absolute_difference_as_percent_of_the_mean_size": 9.3, "mean_absolute_difference_in_changes_between_members_as_percent_of_their_mean_size": 21.9}, "rev-vdW-DF2 against r²SCAN+rVV10": {"on_each_member's_sign": {"agree": 6, "disagree": 0}, "on_each_pair's_order": {"agree": 14, "disagree": 0, "too_close_to_tell": 1}, "mean_difference": -0.0383, "mean_absolute_difference_as_percent_of_the_mean_size": 4.4, "mean_absolute_difference_in_changes_between_members_as_percent_of_their_mean_size": 12.1}, "RPBE against r²SCAN+rVV10": {"on_each_member's_sign": {"agree": 6, "disagree": 0}, "on_each_pair's_order": {"agree": 11, "disagree": 2, "too_close_to_tell": 2}, "mean_difference": 0.168, "mean_absolute_difference_as_percent_of_the_mean_size": 23.8, "mean_absolute_difference_in_changes_between_members_as_percent_of_their_mean_size": 62.5}, "ωB97M-V on a cluster against r²SCAN+rVV10": {"on_each_member's_sign": {"agree": 6, "disagree": 0}, "on_each_pair's_order": {"agree": 13, "disagree": 1, "too_close_to_tell": 1}, "mean_difference": 0.167, "mean_absolute_difference_as_percent_of_the_mean_size": 19.0, "mean_absolute_difference_in_changes_between_members_as_percent_of_their_mean_size": 27.5}, "CCSD(T) on a cluster against r²SCAN+rVV10": {"on_each_member's_sign": {"agree": 2, "disagree": 0}, "on_each_pair's_order": {"agree": 1, "disagree": 0}, "mean_difference": 0.17, "mean_absolute_difference_as_percent_of_the_mean_size": 17.3, "mean_absolute_difference_in_changes_between_members_as_percent_of_their_mean_size": 74.1}}}, {"quantity": "the largest rise on the whole way from the reactants to the products, any desorption included, in eV", "methods_and_checks": ["Plane-wave PAW DFT on slabs in VASP 6.6.1, with no zero-point terms. A learned potential proposed the structures, r²SCAN+rVV10 converged them, and any other method is a single point on those. This sort of step missed our check against measurements. Against 4 measured apparent activation energies, of silanes with silica's OH and of water with Al–CH₃, with zero-point terms added, r²SCAN+rVV10 was off by 0.27 eV on average (31% of their mean size), and too low in 2. On the same structures the error was 0.26 eV (30%) in HSE06-D3(BJ), 0.28 eV (33%) in rev-vdW-DF2, 0.48 eV (56%) in RPBE. Of 5 differences over 0.3 eV between those cases, r²SCAN+rVV10 had the right sign in 3, and was off by 0.45 eV (55%) on average. One reference was measured in supercritical CO₂, and one is our slope through two measured rates. No barrier of a metal precursor, or on a nitride, was checked. As a rough test of energies, one molecule's ligand exchanges in r²SCAN+rVV10 released this share of a whole cycle's measured heat, which includes the film's condensation: 72% for Al₂O₃. These checks, and any counts of repeated searches, are from calculations in our DFT code, another code. On our DFT code's structures for 81 cases, VASP's barriers and energies differed from that code's by a mean 0.016 eV in r²SCAN+rVV10 (1.4% of their mean size), by 0.009 eV or less in HSE06-D3(BJ) and RPBE (under 1%), and by 0.031 eV in rev-vdW-DF2 (3%). In the 38 quickest of 64 cases that were repeated whole, r²SCAN+rVV10's values differed by a median 0.013 eV (1%). But three of those searches ended with another path or site, and had values up to fourfold, or 1.5 eV, apart. RPBE has no dispersion term, so can put a state that dispersion binds, as it does a large adsorbed molecule, far too high. The methods' agreement is therefore also counted without it. A value “on a cluster” is a hybrid's on the slab, corrected to the named method on a cluster that is cut from it, and so isn't independent of that hybrid's."], "members": [{"member": "Br", "r²SCAN+rVV10": 1.09, "HSE06-D3(BJ)": 1.08, "rev-vdW-DF2": 1.03, "RPBE": 1.46, "ωB97M-V on a cluster": 1.04}, {"member": "Cl", "r²SCAN+rVV10": 0.98, "CCSD(T) on a cluster": 0.92, "HSE06-D3(BJ)": 0.86, "rev-vdW-DF2": 0.91, "RPBE": 1.29, "ωB97M-V on a cluster": 0.89}, {"member": "Et", "r²SCAN+rVV10": 0.98, "HSE06-D3(BJ)": 1.13, "rev-vdW-DF2": 0.9, "RPBE": 1.56, "ωB97M-V on a cluster": 1.21}, {"member": "I", "r²SCAN+rVV10": 1.15, "HSE06-D3(BJ)": 1.29, "rev-vdW-DF2": 1.13, "RPBE": 1.76, "ωB97M-V on a cluster": 1.37}, {"member": "Me", "r²SCAN+rVV10": 1.12, "CCSD(T) on a cluster": 1.39, "HSE06-D3(BJ)": 1.23, "rev-vdW-DF2": 1.05, "RPBE": 1.6, "ωB97M-V on a cluster": 1.32}, {"member": "OMe (monomer)", "r²SCAN+rVV10": 0.85, "HSE06-D3(BJ)": 0.69, "rev-vdW-DF2": 0.69, "RPBE": 0.35, "ωB97M-V on a cluster": 0.78}], "agreement": {"margin": 0.03, "all methods but RPBE and ωB97M-V on a cluster and CCSD(T) on a cluster": {"on_each_member's_sign": {"agree": 6, "disagree": 0}, "on_each_pair's_order": {"agree": 11, "disagree": 1, "too_close_to_tell": 3}}, "all methods": {"on_each_member's_sign": {"agree": 6, "disagree": 0}, "on_each_pair's_order": {"agree": 11, "disagree": 1, "too_close_to_tell": 3}}, "HSE06-D3(BJ) against r²SCAN+rVV10": {"on_each_member's_sign": {"agree": 6, "disagree": 0}, "on_each_pair's_order": {"agree": 11, "disagree": 1, "too_close_to_tell": 3}, "mean_difference": 0.0183, "mean_absolute_difference_as_percent_of_the_mean_size": 11.2, "mean_absolute_difference_in_changes_between_members_as_percent_of_their_mean_size": 120.7}, "rev-vdW-DF2 against r²SCAN+rVV10": {"on_each_member's_sign": {"agree": 6, "disagree": 0}, "on_each_pair's_order": {"agree": 12, "disagree": 0, "too_close_to_tell": 3}, "mean_difference": -0.0767, "mean_absolute_difference_as_percent_of_the_mean_size": 7.5, "mean_absolute_difference_in_changes_between_members_as_percent_of_their_mean_size": 37.4}, "RPBE against r²SCAN+rVV10": {"on_each_member's_sign": {"agree": 6, "disagree": 0}, "on_each_pair's_order": {"agree": 11, "disagree": 1, "too_close_to_tell": 3}, "mean_difference": 0.308, "mean_absolute_difference_as_percent_of_the_mean_size": 46.2, "mean_absolute_difference_in_changes_between_members_as_percent_of_their_mean_size": 318.7}, "ωB97M-V on a cluster against r²SCAN+rVV10": {"on_each_member's_sign": {"agree": 6, "disagree": 0}, "on_each_pair's_order": {"agree": 11, "disagree": 1, "too_close_to_tell": 3}, "mean_difference": 0.0733, "mean_absolute_difference_as_percent_of_the_mean_size": 13.9, "mean_absolute_difference_in_changes_between_members_as_percent_of_their_mean_size": 134.0}, "CCSD(T) on a cluster against r²SCAN+rVV10": {"on_each_member's_sign": {"agree": 2, "disagree": 0}, "on_each_pair's_order": {"agree": 1, "disagree": 0}, "mean_difference": 0.105, "mean_absolute_difference_as_percent_of_the_mean_size": 15.7, "mean_absolute_difference_in_changes_between_members_as_percent_of_their_mean_size": 235.7}}}, {"quantity": "the saddle's energy from the gas, in eV", "methods_and_checks": ["Plane-wave PAW DFT on slabs in VASP 6.6.1, with no zero-point terms. A learned potential proposed the structures, r²SCAN+rVV10 converged them, and any other method is a single point on those. This sort of step missed our check against measurements. Against 4 measured apparent activation energies, of silanes with silica's OH and of water with Al–CH₃, with zero-point terms added, r²SCAN+rVV10 was off by 0.27 eV on average (31% of their mean size), and too low in 2. On the same structures the error was 0.26 eV (30%) in HSE06-D3(BJ), 0.28 eV (33%) in rev-vdW-DF2, 0.48 eV (56%) in RPBE. Of 5 differences over 0.3 eV between those cases, r²SCAN+rVV10 had the right sign in 3, and was off by 0.45 eV (55%) on average. One reference was measured in supercritical CO₂, and one is our slope through two measured rates. No barrier of a metal precursor, or on a nitride, was checked. As a rough test of energies, one molecule's ligand exchanges in r²SCAN+rVV10 released this share of a whole cycle's measured heat, which includes the film's condensation: 72% for Al₂O₃. These checks, and any counts of repeated searches, are from calculations in our DFT code, another code. On our DFT code's structures for 81 cases, VASP's barriers and energies differed from that code's by a mean 0.016 eV in r²SCAN+rVV10 (1.4% of their mean size), by 0.009 eV or less in HSE06-D3(BJ) and RPBE (under 1%), and by 0.031 eV in rev-vdW-DF2 (3%). In the 38 quickest of 64 cases that were repeated whole, r²SCAN+rVV10's values differed by a median 0.013 eV (1%). But three of those searches ended with another path or site, and had values up to fourfold, or 1.5 eV, apart. RPBE has no dispersion term, so can put a state that dispersion binds, as it does a large adsorbed molecule, far too high. The methods' agreement is therefore also counted without it. A value “on a cluster” is a hybrid's on the slab, corrected to the named method on a cluster that is cut from it, and so isn't independent of that hybrid's."], "members": [{"member": "Br", "r²SCAN+rVV10": 0.17, "HSE06-D3(BJ)": 0.15, "rev-vdW-DF2": 0.25, "RPBE": 1.46, "ωB97M-V on a cluster": 0.24}, {"member": "Cl", "r²SCAN+rVV10": 0.19, "CCSD(T) on a cluster": 0.27, "HSE06-D3(BJ)": 0.16, "rev-vdW-DF2": 0.3, "RPBE": 1.29, "ωB97M-V on a cluster": 0.18}, {"member": "Et", "r²SCAN+rVV10": 0.27, "HSE06-D3(BJ)": 0.36, "rev-vdW-DF2": 0.3, "RPBE": 1.56, "ωB97M-V on a cluster": 0.46}, {"member": "I", "r²SCAN+rVV10": 0.44, "HSE06-D3(BJ)": 0.29, "rev-vdW-DF2": 0.46, "RPBE": 1.76, "ωB97M-V on a cluster": 0.43}, {"member": "Me", "r²SCAN+rVV10": 0.61, "CCSD(T) on a cluster": 0.85, "HSE06-D3(BJ)": 0.68, "rev-vdW-DF2": 0.62, "RPBE": 1.6, "ωB97M-V on a cluster": 0.77}, {"member": "OMe (monomer)", "r²SCAN+rVV10": -1.35, "HSE06-D3(BJ)": -1.17, "rev-vdW-DF2": -1.1, "RPBE": 0.35, "ωB97M-V on a cluster": -1.21}], "agreement": {"margin": 0.03, "all methods but RPBE and ωB97M-V on a cluster and CCSD(T) on a cluster": {"on_each_member's_sign": {"agree": 6, "disagree": 0}, "on_each_pair's_order": {"agree": 12, "disagree": 1, "too_close_to_tell": 2}}, "all methods": {"on_each_member's_sign": {"agree": 5, "disagree": 1}, "on_each_pair's_order": {"agree": 11, "disagree": 3, "too_close_to_tell": 1}}, "HSE06-D3(BJ) against r²SCAN+rVV10": {"on_each_member's_sign": {"agree": 6, "disagree": 0}, "on_each_pair's_order": {"agree": 13, "disagree": 1, "too_close_to_tell": 1}, "mean_difference": 0.0233, "mean_absolute_difference_as_percent_of_the_mean_size": 17.8, "mean_absolute_difference_in_changes_between_members_as_percent_of_their_mean_size": 19.6}, "rev-vdW-DF2 against r²SCAN+rVV10": {"on_each_member's_sign": {"agree": 6, "disagree": 0}, "on_each_pair's_order": {"agree": 13, "disagree": 0, "too_close_to_tell": 2}, "mean_difference": 0.0833, "mean_absolute_difference_as_percent_of_the_mean_size": 16.5, "mean_absolute_difference_in_changes_between_members_as_percent_of_their_mean_size": 14.2}, "RPBE against r²SCAN+rVV10": {"on_each_member's_sign": {"agree": 5, "disagree": 1}, "on_each_pair's_order": {"agree": 13, "disagree": 1, "too_close_to_tell": 1}, "mean_difference": 1.28, "mean_absolute_difference_as_percent_of_the_mean_size": 253.8, "mean_absolute_difference_in_changes_between_members_as_percent_of_their_mean_size": 39.4}, "ωB97M-V on a cluster against r²SCAN+rVV10": {"on_each_member's_sign": {"agree": 6, "disagree": 0}, "on_each_pair's_order": {"agree": 13, "disagree": 0, "too_close_to_tell": 2}, "mean_difference": 0.09, "mean_absolute_difference_as_percent_of_the_mean_size": 19.1, "mean_absolute_difference_in_changes_between_members_as_percent_of_their_mean_size": 14.8}, "CCSD(T) on a cluster against r²SCAN+rVV10": {"on_each_member's_sign": {"agree": 2, "disagree": 0}, "on_each_pair's_order": {"agree": 1, "disagree": 0}, "mean_difference": 0.16, "mean_absolute_difference_as_percent_of_the_mean_size": 40.0, "mean_absolute_difference_in_changes_between_members_as_percent_of_their_mean_size": 38.1}}}, {"quantity": "the adsorption energy, in eV", "methods_and_checks": ["Plane-wave PAW DFT on slabs in VASP 6.6.1, with no zero-point terms. A learned potential proposed the structures, r²SCAN+rVV10 converged them, and any other method is a single point on those. This sort of step missed our check against measurements. Against 4 measured apparent activation energies, of silanes with silica's OH and of water with Al–CH₃, with zero-point terms added, r²SCAN+rVV10 was off by 0.27 eV on average (31% of their mean size), and too low in 2. On the same structures the error was 0.26 eV (30%) in HSE06-D3(BJ), 0.28 eV (33%) in rev-vdW-DF2, 0.48 eV (56%) in RPBE. Of 5 differences over 0.3 eV between those cases, r²SCAN+rVV10 had the right sign in 3, and was off by 0.45 eV (55%) on average. One reference was measured in supercritical CO₂, and one is our slope through two measured rates. No barrier of a metal precursor, or on a nitride, was checked. As a rough test of energies, one molecule's ligand exchanges in r²SCAN+rVV10 released this share of a whole cycle's measured heat, which includes the film's condensation: 72% for Al₂O₃. These checks, and any counts of repeated searches, are from calculations in our DFT code, another code. On our DFT code's structures for 81 cases, VASP's barriers and energies differed from that code's by a mean 0.016 eV in r²SCAN+rVV10 (1.4% of their mean size), by 0.009 eV or less in HSE06-D3(BJ) and RPBE (under 1%), and by 0.031 eV in rev-vdW-DF2 (3%). In the 38 quickest of 64 cases that were repeated whole, r²SCAN+rVV10's values differed by a median 0.013 eV (1%). But three of those searches ended with another path or site, and had values up to fourfold, or 1.5 eV, apart. RPBE has no dispersion term, so can put a state that dispersion binds, as it does a large adsorbed molecule, far too high. The methods' agreement is therefore also counted without it. A value “on a cluster” is a hybrid's on the slab, corrected to the named method on a cluster that is cut from it, and so isn't independent of that hybrid's."], "members": [{"member": "Br", "r²SCAN+rVV10": -0.6, "HSE06-D3(BJ)": -0.71, "rev-vdW-DF2": -0.51, "RPBE": 0.32, "ωB97M-V on a cluster": -0.73}, {"member": "Cl", "r²SCAN+rVV10": -0.66, "CCSD(T) on a cluster": -0.65, "HSE06-D3(BJ)": -0.69, "rev-vdW-DF2": -0.55, "RPBE": 0.22, "ωB97M-V on a cluster": -0.71}, {"member": "Et", "r²SCAN+rVV10": -0.7, "HSE06-D3(BJ)": -0.77, "rev-vdW-DF2": -0.6, "RPBE": 0.52, "ωB97M-V on a cluster": -0.75}, {"member": "I", "r²SCAN+rVV10": -0.7, "HSE06-D3(BJ)": -0.97, "rev-vdW-DF2": -0.65, "RPBE": 0.36, "ωB97M-V on a cluster": -0.94}, {"member": "Me", "r²SCAN+rVV10": -0.5, "CCSD(T) on a cluster": -0.54, "HSE06-D3(BJ)": -0.55, "rev-vdW-DF2": -0.43, "RPBE": 0.27, "ωB97M-V on a cluster": -0.55}, {"member": "OMe (monomer)", "r²SCAN+rVV10": -1.75, "HSE06-D3(BJ)": -1.59, "rev-vdW-DF2": -1.46, "RPBE": 0.07, "ωB97M-V on a cluster": -1.71}], "agreement": {"margin": 0.03, "all methods but RPBE and ωB97M-V on a cluster and CCSD(T) on a cluster": {"on_each_member's_sign": {"agree": 6, "disagree": 0}, "on_each_pair's_order": {"agree": 13, "disagree": 0, "too_close_to_tell": 2}}, "all methods": {"on_each_member's_sign": {"agree": 0, "disagree": 6}, "on_each_pair's_order": {"agree": 6, "disagree": 7, "too_close_to_tell": 2}}, "HSE06-D3(BJ) against r²SCAN+rVV10": {"on_each_member's_sign": {"agree": 6, "disagree": 0}, "on_each_pair's_order": {"agree": 13, "disagree": 0, "too_close_to_tell": 2}, "mean_difference": -0.0617, "mean_absolute_difference_as_percent_of_the_mean_size": 14.1, "mean_absolute_difference_in_changes_between_members_as_percent_of_their_mean_size": 36.6}, "rev-vdW-DF2 against r²SCAN+rVV10": {"on_each_member's_sign": {"agree": 6, "disagree": 0}, "on_each_pair's_order": {"agree": 14, "disagree": 0, "too_close_to_tell": 1}, "mean_difference": 0.118, "mean_absolute_difference_as_percent_of_the_mean_size": 14.5, "mean_absolute_difference_in_changes_between_members_as_percent_of_their_mean_size": 20.2}, "RPBE against r²SCAN+rVV10": {"on_each_member's_sign": {"agree": 0, "disagree": 6}, "on_each_pair's_order": {"agree": 7, "disagree": 7, "too_close_to_tell": 1}, "mean_difference": 1.11, "mean_absolute_difference_as_percent_of_the_mean_size": 135.8, "mean_absolute_difference_in_changes_between_members_as_percent_of_their_mean_size": 97.3}, "ωB97M-V on a cluster against r²SCAN+rVV10": {"on_each_member's_sign": {"agree": 6, "disagree": 0}, "on_each_pair's_order": {"agree": 12, "disagree": 0, "too_close_to_tell": 3}, "mean_difference": -0.08, "mean_absolute_difference_as_percent_of_the_mean_size": 11.4, "mean_absolute_difference_in_changes_between_members_as_percent_of_their_mean_size": 24.9}, "CCSD(T) on a cluster against r²SCAN+rVV10": {"on_each_member's_sign": {"agree": 2, "disagree": 0}, "on_each_pair's_order": {"agree": 1, "disagree": 0}, "mean_difference": -0.015, "mean_absolute_difference_as_percent_of_the_mean_size": 4.3, "mean_absolute_difference_in_changes_between_members_as_percent_of_their_mean_size": 31.3}}}, {"quantity": "the reaction energy, in eV", "methods_and_checks": ["Plane-wave PAW DFT on slabs in VASP 6.6.1, with no zero-point terms. A learned potential proposed the structures, r²SCAN+rVV10 converged them, and any other method is a single point on those. This sort of step missed our check against measurements. Against 4 measured apparent activation energies, of silanes with silica's OH and of water with Al–CH₃, with zero-point terms added, r²SCAN+rVV10 was off by 0.27 eV on average (31% of their mean size), and too low in 2. On the same structures the error was 0.26 eV (30%) in HSE06-D3(BJ), 0.28 eV (33%) in rev-vdW-DF2, 0.48 eV (56%) in RPBE. Of 5 differences over 0.3 eV between those cases, r²SCAN+rVV10 had the right sign in 3, and was off by 0.45 eV (55%) on average. One reference was measured in supercritical CO₂, and one is our slope through two measured rates. No barrier of a metal precursor, or on a nitride, was checked. As a rough test of energies, one molecule's ligand exchanges in r²SCAN+rVV10 released this share of a whole cycle's measured heat, which includes the film's condensation: 72% for Al₂O₃. These checks, and any counts of repeated searches, are from calculations in our DFT code, another code. On our DFT code's structures for 81 cases, VASP's barriers and energies differed from that code's by a mean 0.016 eV in r²SCAN+rVV10 (1.4% of their mean size), by 0.009 eV or less in HSE06-D3(BJ) and RPBE (under 1%), and by 0.031 eV in rev-vdW-DF2 (3%). In the 38 quickest of 64 cases that were repeated whole, r²SCAN+rVV10's values differed by a median 0.013 eV (1%). But three of those searches ended with another path or site, and had values up to fourfold, or 1.5 eV, apart. RPBE has no dispersion term, so can put a state that dispersion binds, as it does a large adsorbed molecule, far too high. The methods' agreement is therefore also counted without it. A value “on a cluster” is a hybrid's on the slab, corrected to the named method on a cluster that is cut from it, and so isn't independent of that hybrid's."], "members": [{"member": "Br", "r²SCAN+rVV10": 0.39, "HSE06-D3(BJ)": 0.26, "rev-vdW-DF2": 0.41, "RPBE": 0.91}, {"member": "Cl", "note": "In RPBE another of its products lies lower.", "r²SCAN+rVV10": 0.2, "HSE06-D3(BJ)": 0.18, "rev-vdW-DF2": 0.28, "RPBE": 0.91}, {"member": "Et", "note": "In RPBE another of its products lies lower.", "r²SCAN+rVV10": -1.51, "HSE06-D3(BJ)": -1.52, "rev-vdW-DF2": -1.42, "RPBE": -0.7}, {"member": "I", "r²SCAN+rVV10": 0.45, "HSE06-D3(BJ)": 0.32, "rev-vdW-DF2": 0.47, "RPBE": 1.03, "ωB97M-V on a cluster": 0.22}, {"member": "Me", "r²SCAN+rVV10": -1.3, "CCSD(T) on a cluster": -1.36, "HSE06-D3(BJ)": -1.31, "rev-vdW-DF2": -1.23, "RPBE": -0.69, "ωB97M-V on a cluster": -1.34}, {"member": "OMe (monomer)", "r²SCAN+rVV10": -1.22, "HSE06-D3(BJ)": -1.2, "rev-vdW-DF2": -1.02, "RPBE": -0.16}], "agreement": {"margin": 0.03, "all methods but RPBE and ωB97M-V on a cluster and CCSD(T) on a cluster": {"on_each_member's_sign": {"agree": 6, "disagree": 0}, "on_each_pair's_order": {"agree": 15, "disagree": 0}}, "all methods": {"on_each_member's_sign": {"agree": 6, "disagree": 0}, "on_each_pair's_order": {"agree": 13, "disagree": 0, "too_close_to_tell": 2}}, "HSE06-D3(BJ) against r²SCAN+rVV10": {"on_each_member's_sign": {"agree": 6, "disagree": 0}, "on_each_pair's_order": {"agree": 15, "disagree": 0}, "mean_difference": -0.0467, "mean_absolute_difference_as_percent_of_the_mean_size": 6.3, "mean_absolute_difference_in_changes_between_members_as_percent_of_their_mean_size": 6.9}, "rev-vdW-DF2 against r²SCAN+rVV10": {"on_each_member's_sign": {"agree": 6, "disagree": 0}, "on_each_pair's_order": {"agree": 15, "disagree": 0}, "mean_difference": 0.08, "mean_absolute_difference_as_percent_of_the_mean_size": 9.5, "mean_absolute_difference_in_changes_between_members_as_percent_of_their_mean_size": 6.9}, "RPBE against r²SCAN+rVV10": {"on_each_member's_sign": {"agree": 6, "disagree": 0}, "on_each_pair's_order": {"agree": 13, "disagree": 0, "too_close_to_tell": 2}, "mean_difference": 0.715, "mean_absolute_difference_as_percent_of_the_mean_size": 84.6, "mean_absolute_difference_in_changes_between_members_as_percent_of_their_mean_size": 21.4}, "ωB97M-V on a cluster against r²SCAN+rVV10": {"on_each_member's_sign": {"agree": 2, "disagree": 0}, "on_each_pair's_order": {"agree": 1, "disagree": 0}, "mean_difference": -0.135, "mean_absolute_difference_as_percent_of_the_mean_size": 15.4, "mean_absolute_difference_in_changes_between_members_as_percent_of_their_mean_size": 10.9}}}]}